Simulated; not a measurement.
{"material": "amorphous SiO₂/largely crystalline HfO₂ with an oxide layer of 75% V and 25% Ti", "family": "dipole layers between amorphous silica and largely crystalline hafnia", "design": {"dopant": "V", "codopant": "Ti", "share": 25}, "added_cations_1e14_per_cm2": {"Ti": 1.81, "V": 5.44}, "method": "Learned potentials made this structure. NEP89 quenched the two films, and PET-MAD relaxed them, and then, with every mass set to 25 u, melted the middle of the stack at 5000 K, held it at 3200 K for 4.5 ps, cooled it to 1400 K in 9 ps and then to 100 K, and relaxed it. r²SCAN at 500 eV (PAW, Γ point, dipole correction) then relaxed it for up to 12 steps, towards 0.12 eV/Å. Atoms tagged 0 stayed where the potentials put them, and those tagged 2 moved as one body. The undoped stacks' and crystalline oxides' values were calculated beforehand in the DFT code, with the same PAW files. A threshold shift is the vacuum step of a blank, which is the same stack with a layer of HfO₂, less this stack's.", "check_against_measurements": "This method missed its check: for six elements, differences between mean shifts were 0.32 V off, where 0.25 was allowed and predicting no change gives 0.44. That supports a large change's direction, and not its size. The other quantities are unchecked. Measured with Ti alone, in other stacks: about +0.25 V for 1 nm of its oxide (Maeng et al., Applied Physics Letters 96, 082905, 2010). No measured shift was compared for V.", "limits": "There is no silicon channel, gate metal or fixed charge, and the layer was put at the interface by hand. The potentials have no explicit long-range electrostatics. PET-MAD's energies favour large dipoles more than r²SCAN's do, so it probably exaggerates differences between layers. The slab's free faces can set its gap. The melt's height is fixed by an assumed volume for each oxide, which the added thickness mostly repeats.", "note": "This is one small glass. Its step scatters from glass to glass by 0.6 to 1.2 V, depending on the layer, so only the mean of many is a prediction. A state's shares are as the DFT code divides it among the atoms, and another division would give other shares.", "zero_of_the_shifts": "The blank only adds HfO₂ to HfO₂, which should shift nothing, yet its vacuum step lies 0.26 ± 0.05 V from that of the stack with no layer, for an unknown cause. So the zero of these shifts is unsure by about that much, and those from the blank were mostly more negative than the measured ones. This layer's mean shift is negative from the blank and positive from the stack with no layer, so the calculation doesn't show which way it moves a threshold.", "threshold_shift_of_all_cells_V": {"mean": -0.222, "standard_error": 0.061, "cells": 125, "mean_from_the_stack_with_no_layer": 0.061}, "r2SCAN": {"vacuum_step_hafnia_less_silica_eV": -1.858, "slab_gap_eV": 1.835, "highest_filled_state_shares": {"O": 0.96, "Si": 0.0, "Hf": 0.04, "V": 0.0, "Ti": 0.0}, "lowest_empty_state_shares": {"O": 0.24, "Si": 0.0, "Hf": 0.03, "V": 0.73, "Ti": 0.0}, "threshold_shift_V": 0.851, "largest_force_left_eV_per_angstrom": 0.136, "dopants": {"Ti": {"effective_coordination_number": 4.17, "oxygen_bond_angstrom": 1.835, "share_of_its_oxygens_on_Si": 0.44, "share_of_its_oxygens_on_Hf": 0.22}, "V": {"effective_coordination_number": 3.94, "oxygen_bond_angstrom": 1.716, "share_of_its_oxygens_on_Si": 0.0, "share_of_its_oxygens_on_Hf": 0.62}}, "Si_O_Si_bridges": 46, "oxygens_on_one_Si": 4, "O_O_bonds": 0}, "structure_from_the_learned_potentials": {"cell_angstrom": [10.5, 10.5, 30.0], "elements": "O Si O Si O O O O O O Si O Si O O O O Si O Si O O O Si O O Si O O O O Si Si Si O O Si O Si O O O O O O O Si Si Si O Si O Si Si O Si O O O O Si O Si Si O O O O O O Si O O Hf O O Hf Hf Hf Hf O Hf O O Hf O Hf Hf Hf Hf O Hf O O O Hf O O Hf Hf O O O O O O O O O O O Hf Hf O O O O O Hf O Hf Hf O Hf Hf O O O Hf O O O O O O O Hf O O O O O O O O V O O O O Ti O V V O O O O O O O O Ti O O V O V O O V", "tags": "011100111010010010100100011001100000111000110001110100000111101111111011211212222112122221111221122112222122121211212221211211122221121111121211111111111111111111111111111", "positions_angstrom": [[3.092, 1.121, 7.712], [10.257, 8.753, 11.549], [5.429, 6.108, 9.733], [5.125, 9.104, 12.208], [2.183, 6.984, 5.92], [3.866, 6.94, 7.961], [1.516, 2.174, 9.722], [10.043, 8.251, 10.006], [2.613, 0.951, 11.742], [9.058, 6.115, 8.63], [2.467, 9.966, 11.091], [5.565, 9.463, 7.553], [1.804, 0.98, 8.677], [0.192, 5.815, 10.599], [3.583, 2.873, 5.898], [0.832, 9.074, 6.559], [9.077, 1.402, 10.091], [8.568, 6.41, 7.119], [2.062, 10.125, 9.531], [7.041, 9.083, 8.115], [3.903, 4.361, 8.194], [10.001, 7.523, 12.562], [1.005, 6.893, 8.232], [4.42, 4.039, 6.68], [9.868, 6.897, 6.23], [5.843, 7.731, 11.819], [6.42, 1.467, 11.818], [9.535, 0.22, 5.551], [8.294, 2.97, 8.18], [0.157, 1.787, 12.088], [3.813, 9.143, 11.265], [8.001, 0.454, 6.084], [0.483, 0.132, 6.286], [3.167, 1.306, 6.106], [6.786, 10.088, 5.346], [8.024, 4.979, 6.496], [2.636, 5.065, 11.711], [7.753, 6.331, 11.001], [8.05, 4.948, 11.8], [7.524, 7.674, 7.361], [7.779, 2.079, 5.905], [0.487, 0.898, 7.732], [6.903, 8.519, 9.631], [9.412, 5.034, 12.704], [7.997, 10.326, 7.613], [5.934, 3.531, 6.887], [3.774, 6.914, 6.316], [8.012, 2.567, 9.725], [1.567, 2.134, 11.351], [1.286, 9.166, 11.816], [7.532, 3.424, 6.829], [0.821, 6.181, 19.021], [3.947, 5.738, 9.068], [5.308, 9.598, 5.956], [4.627, 8.132, 5.605], [0.841, 7.464, 6.708], [4.285, 0.281, 5.539], [6.556, 1.982, 10.244], [5.995, 10.421, 11.878], [9.288, 9.977, 11.886], [9.265, 1.073, 11.673], [4.343, 5.45, 5.852], [10.337, 6.778, 9.367], [6.462, 7.152, 10.46], [8.279, 3.857, 10.648], [2.072, 3.569, 11.777], [4.138, 5.02, 12.273], [2.824, 5.678, 10.214], [7.939, 1.609, 12.447], [1.712, 0.873, 5.474], [0.067, 6.053, 12.214], [5.374, 2.347, 12.682], [3.711, 3.156, 22.648], [5.867, 10.288, 20.58], [7.458, 4.531, 20.876], [8.911, 8.402, 24.602], [7.978, 8.233, 19.248], [10.208, 3.151, 24.23], [2.297, 8.404, 23.13], [4.96, 3.152, 24.232], [6.432, 10.152, 22.84], [5.835, 1.617, 17.302], [4.804, 8.956, 13.772], [8.96, 6.65, 22.644], [0.729, 10.135, 20.385], [8.911, 1.404, 24.602], [10.208, 6.651, 24.23], [10.209, 10.15, 24.231], [7.545, 1.401, 23.127], [3.262, 4.789, 19.241], [1.672, 8.355, 21.037], [3.271, 1.472, 19.308], [4.456, 3.13, 19.03], [8.96, 10.15, 22.645], [3.662, 8.404, 24.606], [5.816, 3.101, 20.574], [2.027, 1.372, 20.992], [3.662, 4.908, 24.606], [2.296, 4.904, 23.131], [5.288, 6.959, 20.657], [10.117, 4.838, 21.007], [0.852, 4.902, 24.652], [3.662, 1.405, 24.605], [8.912, 4.903, 24.603], [1.183, 6.653, 22.841], [5.065, 5.226, 17.554], [8.962, 3.152, 22.644], [6.105, 8.401, 24.65], [2.221, 10.184, 18.976], [6.433, 3.151, 22.842], [10.35, 5.992, 16.269], [4.959, 10.151, 24.231], [8.543, 1.382, 19.346], [10.11, 0.142, 18.523], [6.104, 1.401, 24.653], [2.905, 10.489, 15.247], [1.182, 3.152, 22.843], [1.183, 10.154, 22.842], [7.546, 4.901, 23.127], [4.698, 1.428, 20.865], [2.295, 1.403, 23.131], [0.236, 6.896, 20.841], [6.859, 2.538, 18.897], [7.545, 8.402, 23.127], [3.541, 8.665, 18.513], [5.835, 0.313, 15.84], [4.491, 8.532, 16.808], [3.711, 10.153, 22.647], [4.959, 6.651, 24.23], [6.432, 6.651, 22.84], [3.711, 6.654, 22.646], [4.914, 4.958, 20.642], [4.864, 0.2, 18.664], [0.854, 8.402, 24.654], [7.276, 1.427, 21.051], [1.91, 3.068, 19.051], [0.707, 3.077, 20.635], [9.791, 8.661, 20.308], [2.134, 4.776, 20.987], [0.854, 1.401, 24.654], [8.323, 1.411, 17.172], [6.104, 4.9, 24.652], [7.367, 10.16, 19.145], [8.563, 7.704, 17.346], [6.162, 3.198, 16.119], [5.828, 4.876, 16.176], [9.687, 9.91, 15.839], [9.564, 3.245, 19.27], [7.331, 5.859, 15.682], [10.073, 1.301, 20.753], [5.214, 4.068, 13.292], [2.884, 2.639, 14.626], [1.252, 6.362, 17.374], [8.772, 4.763, 19.818], [4.488, 8.832, 20.39], [6.375, 7.1, 19.053], [4.755, 5.017, 14.868], [3.622, 6.802, 19.339], [0.765, 1.641, 16.266], [3.652, 1.784, 17.097], [6.842, 4.632, 12.827], [8.342, 5.04, 17.974], [4.548, 9.649, 15.404], [2.454, 5.231, 17.256], [8.904, 6.502, 19.875], [2.493, 1.596, 15.773], [1.612, 5.89, 12.678], [9.87, 0.639, 16.81], [1.895, 7.908, 17.347], [6.958, 8.433, 21.093], [8.656, 6.145, 16.735]]}, "structure_after_r2SCAN": {"cell_angstrom": [10.5, 10.5, 30.0], "elements": "O Si O Si O O O O O O Si O Si O O O O Si O Si O O O Si O O Si O O O O Si Si Si O O Si O Si O O O O O O O Si Si Si O Si O Si Si O Si O O O O Si O Si Si O O O O O O Si O O Hf O O Hf Hf Hf Hf O Hf O O Hf O Hf Hf Hf Hf O Hf O O O Hf O O Hf Hf O O O O O O O O O O O Hf Hf O O O O O Hf O Hf Hf O Hf Hf O O O Hf O O O O O O O Hf O O O O O O O O V O O O O Ti O V V O O O O O O O O Ti O O V O V O O V", "tags": "011100111010010010100100011001100000111000110001110100000111101111111011211212222112122221111221122112222122121211212221211211122221121111121211111111111111111111111111111", "positions_angstrom": [[3.092, 1.121, 7.712], [10.244, 8.79, 11.534], [5.429, 6.122, 9.741], [5.263, 9.238, 12.227], [2.183, 6.984, 5.92], [3.866, 6.94, 7.961], [1.508, 2.191, 9.714], [10.034, 8.276, 9.995], [2.583, 1.027, 11.794], [9.058, 6.115, 8.63], [2.481, 10.031, 11.173], [5.565, 9.463, 7.553], [1.804, 0.98, 8.677], [0.22, 5.858, 10.603], [3.583, 2.873, 5.898], [0.832, 9.074, 6.559], [9.017, 1.392, 10.086], [8.568, 6.41, 7.119], [2.154, 10.169, 9.584], [7.041, 9.083, 8.115], [3.903, 4.361, 8.194], [10.011, 7.563, 12.554], [1.005, 6.893, 8.232], [4.42, 4.039, 6.68], [9.868, 6.897, 6.23], [5.849, 7.809, 11.808], [6.421, 1.593, 11.799], [9.535, 0.22, 5.551], [8.294, 2.97, 8.18], [0.124, 1.847, 12.058], [3.787, 9.22, 11.575], [8.001, 0.454, 6.084], [0.483, 0.132, 6.286], [3.167, 1.306, 6.106], [6.786, 10.088, 5.346], [8.024, 4.979, 6.496], [2.679, 5.089, 11.788], [7.746, 6.342, 11.012], [8.091, 4.958, 11.793], [7.524, 7.674, 7.361], [7.779, 2.079, 5.905], [0.487, 0.898, 7.732], [6.914, 8.519, 9.627], [9.439, 5.081, 12.721], [7.997, 10.326, 7.613], [5.934, 3.531, 6.887], [3.774, 6.914, 6.316], [8.044, 2.641, 9.734], [1.546, 2.189, 11.341], [1.257, 9.231, 11.814], [7.532, 3.424, 6.829], [1.546, 6.747, 19.097], [3.947, 5.738, 9.068], [5.308, 9.598, 5.956], [4.627, 8.132, 5.605], [0.841, 7.464, 6.708], [4.285, 0.281, 5.539], [6.549, 2.214, 10.272], [6.012, 10.541, 11.643], [9.273, 10.007, 11.897], [9.242, 1.1, 11.667], [4.343, 5.45, 5.852], [10.331, 6.795, 9.363], [6.46, 7.167, 10.468], [8.458, 3.907, 10.632], [2.083, 3.603, 11.809], [4.126, 5.065, 12.49], [2.894, 5.663, 10.28], [7.934, 1.653, 12.455], [1.712, 0.873, 5.474], [0.086, 6.094, 12.214], [5.393, 2.387, 12.753], [4.572, 3.66, 22.735], [6.743, 10.777, 20.656], [8.341, 4.991, 20.956], [9.772, 8.907, 24.689], [8.817, 8.725, 19.304], [11.069, 3.656, 24.317], [3.158, 8.908, 23.216], [5.821, 3.656, 24.319], [7.293, 10.656, 22.927], [6.804, 2.011, 17.352], [5.36, 9.263, 13.844], [9.821, 7.155, 22.731], [1.597, 10.644, 20.483], [9.772, 1.909, 24.689], [11.069, 7.155, 24.317], [11.07, 10.655, 24.318], [8.406, 1.906, 23.214], [4.163, 5.276, 19.284], [2.509, 8.861, 21.134], [4.159, 1.96, 19.408], [5.341, 3.614, 19.114], [9.821, 10.655, 22.732], [4.523, 8.909, 24.692], [6.696, 3.596, 20.638], [2.904, 1.884, 21.084], [4.523, 5.413, 24.693], [3.157, 5.409, 23.218], [6.132, 7.469, 20.74], [10.992, 5.357, 21.106], [1.713, 5.406, 24.739], [4.523, 1.909, 24.692], [9.772, 5.408, 24.69], [2.044, 7.158, 22.928], [5.845, 5.705, 17.576], [9.823, 3.656, 22.731], [6.966, 8.905, 24.737], [3.104, 10.675, 19.091], [7.294, 3.656, 22.928], [11.15, 6.489, 16.341], [5.82, 10.655, 24.318], [9.426, 1.893, 19.446], [11.033, 0.711, 18.588], [6.965, 1.906, 24.74], [3.739, 11.065, 15.26], [2.043, 3.656, 22.93], [2.044, 10.658, 22.929], [8.407, 5.406, 23.214], [5.582, 1.918, 20.958], [3.156, 1.907, 23.218], [1.048, 7.43, 20.942], [7.748, 3.016, 18.971], [8.406, 8.907, 23.214], [4.388, 9.149, 18.599], [6.688, 0.745, 15.852], [5.271, 9.066, 16.859], [4.572, 10.657, 22.734], [5.82, 7.155, 24.317], [7.293, 7.156, 22.927], [4.572, 7.159, 22.733], [5.809, 5.462, 20.709], [5.763, 0.69, 18.744], [1.714, 8.906, 24.741], [8.159, 1.921, 21.134], [2.8, 3.548, 19.126], [1.607, 3.597, 20.712], [10.64, 9.199, 20.357], [3.018, 5.264, 21.05], [1.714, 1.905, 24.741], [9.167, 1.877, 17.227], [6.965, 5.405, 24.739], [8.259, 10.667, 19.212], [9.345, 8.175, 17.403], [6.882, 3.621, 16.202], [6.56, 5.311, 16.164], [10.63, 10.39, 15.974], [10.46, 3.754, 19.359], [8.139, 6.241, 15.76], [10.946, 1.809, 20.854], [5.256, 4.106, 13.461], [3.854, 3.252, 14.764], [2.037, 6.883, 17.462], [9.658, 5.267, 19.915], [5.331, 9.348, 20.49], [7.179, 7.652, 19.114], [5.457, 5.438, 14.912], [4.473, 7.298, 19.441], [1.678, 2.17, 16.348], [4.496, 2.223, 17.199], [6.875, 4.552, 12.758], [9.205, 5.543, 18.103], [5.354, 10.119, 15.42], [3.215, 5.717, 17.401], [9.693, 7.015, 20.022], [3.386, 2.122, 15.874], [1.623, 5.932, 12.702], [10.754, 1.165, 16.888], [2.724, 8.412, 17.457], [7.818, 8.942, 21.173], [9.452, 6.606, 16.803]]}, "run_times": ["melt and quench of 2 cells with the learned potential PET-MAD, 64 runs (171 atoms): 2,806 to 5,474 s each on 4 vCPUs (AMD EPYC, Intel Xeon).", "r²SCAN relaxation, 127 runs (171 atoms): 115 to 875 s each on 16 vCPUs (AMD EPYC, Intel Xeon).", "HSE06 single point, 4 runs (171 atoms): 516 to 1,240 s each on 16 vCPUs (AMD EPYC, Intel Xeon)."]}